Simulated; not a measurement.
{"step": "CH2C(O)CHC(C)O* → CH2C(O)CHCO* + C*", "face": "Ru(10-11)", "about": "Part of a network of reactions for the thermal atomic layer deposition of Ru on itself. The slab was cut from the crystal at rev-vdW-DF2's lattice (a = 2.711, c = 4.276 Å), and is 6.5 Å thick, with its lowest 50% of atoms held. In rev-vdW-DF2 its surface energy is 10% above that of the lowest face that was tried, (0001). In rev-vdW-DF2's tests of this slab with Cl, CO and an adatom, a finer k-mesh than the energies' moved an energy of adsorption by up to 0.02 eV (1.0%), a wider cell (where the site was the same) by 0.008 eV (0.4%), and more held layers by 0.09 eV (4.8%), where the percentages are of those energies' mean size.", "method": "Plane-wave PAW DFT in our DFT code. rev-vdW-DF2 made the structures and vibrations, from starts that learned potentials proposed, and r²SCAN+rVV10, optB88-vdW and RPBE are single points on those structures. optB88-vdW is close kin to rev-vdW-DF2, so their agreement shows little, and RPBE has no dispersion, so it binds large fragments too weakly. A star marks what is adsorbed. Each fragment is alone in its cell on a clean face, where a film that grows is crowded and rough. Energies are electronic, with no zero-point energy unless they say so. The slab is Ru56, with its lowest 28 atoms held, in a cell of 0.93 nm² by 22.5 Å, with a dipole correction. Its k-mesh is 2×2 shifted for structures and 3×3 for energies, which are extrapolated from a Gaussian smearing of 0.2 eV. Each energy had a search for lower electronic states. rev-vdW-DF2's also tested for a magnet, and the other methods have spin only where it found one. Wavenumbers are with the slab held still, so by the reduced mass the stretch of a bond to one of its atoms is too low, by up to about half where that atom is much the lighter. Reactants and products are each at their lowest found, and apart, from runs that aren't among those timed here. Atoms count as bonded within 1.22 times the sum of their covalent radii plus 0.1 Å, and hollows of different stacking aren't told apart.", "search": "The learned potential PET-MAD began 18 scans and 40 guesses with the bonds half made, and refined the lowest, which it also tried at 24 other places. Another learned potential climbed from 32 copies of the lowest tops. DFT tried 4 of the lowest paths, and a lower one may exist. Moves between sites and conformers are taken to be faster than the step. One calculator jumped between all these structures, which is the likely cause of any warning on its trajectory's energy.", "known_errors": ["Against 15 barriers of small molecules on Ru, Rh, Ir and NiAl, derived from measurements (three are those of functionals that match molecular beams, one of them RPBE), the mean absolute error was 0.41 eV (46% of the mean size) in rev-vdW-DF2, 0.50 (55%) in r²SCAN+rVV10, 0.35 (39%) in optB88-vdW and 0.16 (18%) in RPBE. On average rev-vdW-DF2 put the 7 from the gas 0.56 eV (77%) too low, the 5 splittings on the surface 0.29 eV (31%) too low and the 3 recombinations 0.28 eV (22%) too high. In rev-vdW-DF2, 29 differences between them of over 0.2 eV (0.87 on average) were 58% off, and 86% had the right sign. So rev-vdW-DF2 missed our pass mark (0.2 eV and 25%, with differences under 50% off and 85% right in sign). RPBE met it. Trends between faces are barely tested. No measured case had a halogen, a precursor or a large ligand, or was on Mo or a silicide.", "A random 162 steps were searched again on PET-MAD alone, about three times as hard and from another seed. In rev-vdW-DF2 its top was over 0.1 eV lower (about 14% of a typical barrier) in 24, and that much higher in 11. Only 10 of the lower ones were converged saddles that lead to the products, and those were at most 0.5 eV lower.", "As a test of the program alone, VASP made r²SCAN+rVV10 single points on the same structures for 1099 steps of smaller fragments without spin. Its barriers differed from our DFT code's by a mean 0.004 eV (0.6% of their mean size), and by at most 0.03."], "outcome": "The top is a saddle that was converged on DFT's forces, with a negative curvature along its mode. DFT relaxations from its two sides gave the structures before and after it. Those could stop at 0.05 eV/Å, so either may be a shelf and no true minimum.", "top_above_the_reactants_eV": {"rev-vdW-DF2": 1.4, "r²SCAN+rVV10": 1.58, "optB88-vdW": 1.37, "RPBE": 0.99, "range": "0.59 eV, 44% of their mean size (0.21 eV without RPBE)"}, "reaction_energy_eV": {"rev-vdW-DF2": -0.92, "r²SCAN+rVV10": -1.03, "optB88-vdW": -0.86, "RPBE": -0.88, "range": "0.17 eV, 18% of their mean size (0.17 eV without RPBE)", "signs": "agree"}, "rates": {"about": "By transition-state theory, at kT/h over the highest in free energy of the top and the two sides, with no tunnelling, diffusion or count of equivalent paths. Where two fragments meet, a constant is per site, and is to be multiplied by both coverages. The adsorbate's atoms vibrate harmonically on a rigid slab, with imaginary modes and those under 50 cm⁻¹ raised to that, which understates the entropy of what is loosely bound.", "°C": [200, 300, 400], "forward": {"rev-vdW-DF2_zero_point_change_to_the_top_eV": -0.08, "rev-vdW-DF2_prefactor_over_the_top_at_300_°C_per_s": "6.7e+13", "log10_rate_constant_per_s": {"rev-vdW-DF2": [-0.3, 2.2, 4.0], "r²SCAN+rVV10": [-2.3, 0.6, 2.7], "optB88-vdW": [-0.1, 2.4, 4.2], "RPBE": [4.0, 5.8, 7.0], "range": [6.3, 5.2, 4.3], "range_without_RPBE": [2.2, 1.8, 1.5]}}, "backward": {"rev-vdW-DF2_zero_point_change_to_the_top_eV": -0.04, "rev-vdW-DF2_prefactor_over_the_top_at_300_°C_per_s": "7.5e+13", "log10_rate_constant_per_s": {"rev-vdW-DF2": [-10.4, -6.1, -3.1], "r²SCAN+rVV10": [-13.6, -8.7, -5.3], "optB88-vdW": [-9.6, -5.4, -2.5], "RPBE": [-5.8, -2.3, 0.2], "range": [7.8, 6.4, 5.5], "range_without_RPBE": [4.0, 3.3, 2.8]}}}, "in_rev-vdW-DF2": {"apart": {"CH2C(O)CHC(C)O*": "C to 4 Ru; C to 1 Ru (×4); O to 2 Ru (×2)", "CH2C(O)CHCO*": "C to 1 Ru (×3); O to 2 Ru (×2); C to 2 Ru", "C*": "C to 5 Ru"}, "along_the_path": {"before": {"eV_against_the_top_on_the_structures_mesh": -1.05, "parting_C1–C2_Å": 1.49, "bonded": "C to 4 Ru; C to 1 Ru (×2); O to 1 Ru"}, "top": {"eV_against_the_top_on_the_structures_mesh": 0.0, "parting_C1–C2_Å": 1.94, "bonded": "C to 5 Ru; C to 1 Ru (×4); O to 1 Ru"}, "after": {"eV_against_the_top_on_the_structures_mesh": -1.25, "parting_C1–C2_Å": 3.08, "bonded": "C to 5 Ru; C to 3 Ru; O to 1 Ru (×2); C to 1 Ru (×2); C to 2 Ru"}}, "at_the_top": {"bonds_to_the_slab_Å": {"C1–Ru(s)": [2.0, 2.02, 2.03, 2.13, 2.47], "C2–Ru(s)": [2.32], "C4–Ru(s)": [2.18], "C6–Ru(s)": [2.42], "C7–Ru(s)": [2.22], "O10–Ru(s)": [2.01]}, "own_bonds_Å": {"C2–O3": 1.2, "C2–C4": 1.5, "C4–C6": 1.47, "C6–C7": 1.42, "C6–O10": 1.33}, "bader_charge_e": -1.37, "bader_charges_e": {"C1": -0.71, "C2": 0.9, "O3": -1.06, "C4": -0.11, "C6": 0.59, "C7": -0.15, "O10": -1.02}, "work_function_eV": {"clean": 5.2, "with_it": 5.3}, "d_band_centre_of_the_bonded_atoms_when_clean_eV": -1.44, "largest_move_of_a_slab_atom_Å": 0.19, "wavenumbers_cm-1": "455i 86 103 127 194 219 319 339 380 396 456 483 508 545 599 623 708 796 858 884 947 966 1172 1270 1296 1425 1688 2980 3026 3112", "structure_Å": "C1 0.00 0.00 0.51; C2 1.26 0.35 1.94; O3 1.07 1.12 2.84; C4 1.78 -1.05 1.92; H5 1.16 -1.77 2.48; C6 3.23 -1.24 2.10; C7 4.13 -0.15 2.27; H8 5.16 -0.41 2.51; H9 3.75 0.76 2.73; O10 3.65 -2.50 2.07; Ru(s) -0.14 -0.06 -1.95; Ru(s) 1.41 -1.43 -0.20; Ru(s) 1.40 1.29 -0.18; Ru(s) -1.32 -1.46 0.03; Ru(s) -1.34 1.38 0.00; Ru(s) 3.73 0.00 0.09; Ru(s) 3.66 -2.82 0.08"}}, "run_times": ["a search for a fragment's poses with the learned potential PET-MAD (66 atoms): 583 s on 16 vCPUs (Intel Xeon).", "a search for a step's saddles with the learned potential PET-MAD (66 atoms): 897 s on 16 vCPUs (AMD EPYC).", "rev-vdW-DF2 search for a saddle and its ends in our DFT code, with the learned potential PET-MAD choosing the steps, 2 runs (66 atoms): 327 to 755 s each on 16 vCPUs (AMD EPYC, Intel Xeon).", "rev-vdW-DF2 relaxation of a slab in our DFT code (56 atoms): 27 s on 16 vCPUs (AMD EPYC).", "rev-vdW-DF2 single point on a slab in our DFT code, with a search for lower electronic states, 3 runs (56 to 66 atoms): 19 to 282 s each on 16 vCPUs (AMD EPYC, Intel Xeon).", "r²SCAN+rVV10 single point on a slab in our DFT code, with a search for lower electronic states, 2 runs (56 to 66 atoms): 134 to 204 s each on 16 vCPUs (AMD EPYC, Intel Xeon).", "optB88-vdW single point on a slab in our DFT code, with a search for lower electronic states, 2 runs (56 to 66 atoms): 45 to 116 s each on 16 vCPUs (AMD EPYC, Intel Xeon).", "RPBE single point on a slab in our DFT code, with a search for lower electronic states, 2 runs (56 to 66 atoms): 31 to 65 s each on 16 vCPUs (AMD EPYC, Intel Xeon).", "searches for saddles and their ends with a learned potential, and not DFT (66 atoms): 23 s on one shared H100.", "rev-vdW-DF2 force constants of an adsorbate by finite differences in our DFT code, 2 runs (66 atoms): 556 to 624 s each on 16 vCPUs (AMD EPYC)."]}